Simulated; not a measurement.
{"formula": "Sc2Mn12Si7", "space_group": "P-6", "property": "orbital make-up of the electronic states", "method": {"name": "r²SCAN, with Löwdin's projections of the states", "program": "our DFT code", "known_error": "In our tests on 61 crystals, our DFT code and VASP agreed within 0.05 eV on a centre and 1 point on a share nine times in ten, but another choice of orbitals often changes a share by 10 to 60% of itself, and typically moves a centre by 0.1 eV, or by 0.3 for an early metal's d and 0.7 for a metal's p."}, "notes": ["Our DFT code projects the states on free atoms' orbitals, made orthogonal by Löwdin's method, and our own script averages over energy, so counts and shares are approximate.", "A shell's centre is the mean energy of the middle 80% of its filled states, over all its element's atoms, and its marks are the means around their 10% and 90% points. Its count includes its share of the bonds, so a formally empty shell has one too.", "Energies are from the Fermi level, and states are counted down to −12 eV, or −17 for Sc 3d and Si 3p. A shell may have gaps between its marks, so its centre is a mean and needn't be a level. Weight in a distant band can pull a mark far out, and the centre too.", "Densities of states are of both spins, and are converged to about 5%, except beside narrow peaks and in dips. Those at the Fermi level are averaged over about 0.1 eV, so beside a steep edge they take in its tail.", "The rest of the states lies in shells that aren't named, such as most elements' outer s, or in no orbital, as between the atoms. Most metals' empty p shells aren't projected on, so their neighbours' counts and shares take in part of that weight.", "The d shell of Sc is wide enough to take in part of the neighbours' states, so its weight in the filled states and at the Fermi level can be too high.", "The remaining notes are on the crystal's structure and ground state.", "r²SCAN can give a metal moments that are too large, or that the real one lacks, and can choose the wrong order.", "r²SCAN's large moments on Mn made several metals' volumes over 5% too large in our tests."], "caution": "The crystal's structure or ground state is in some doubt; see the notes after the results.", "values": {"filled_shells": {"Sc 3d": {"electrons_per_atom": 1.9, "centre_eV": -2.11, "lower_mark_eV": -6.2, "upper_mark_eV": -0.5}, "Mn 3d": {"electrons_per_atom": 5.8, "centre_eV": -2.58, "lower_mark_eV": -4.5, "upper_mark_eV": -0.7}, "Si 3p": {"electrons_per_atom": 3.3, "centre_eV": -3.58, "lower_mark_eV": -5.7, "upper_mark_eV": -1.1}}, "states_at_the_fermi_level_per_eV_per_atom": 0.36, "mean_states_per_eV_per_atom_in_ranges_from_the_fermi_level": {"−1.5 to 0 eV": 0.74, "−0.3 to 0 eV": 0.45, "0 to 0.3 eV": 0.42, "0 to 1.5 eV": 0.71}, "shares_at_the_fermi_level_percent": {"Mn 3d": 69, "Si 3p": 13, "Sc 3d": 8, "the rest": 10}, "states_at_the_fermi_level_per_eV_per_atom_of_its_element": {"Sc 3d": 0.31, "Mn 3d": 0.44, "Si 3p": 0.14}}, "structure": {"cell": {"a": 9.75, "c": 3.596}, "sites": [["Sc", "1a", 0, 0, 0], ["Sc", "1d", "1/3", "2/3", 0.5], ["Mn", "3j", 0.1017, 0.3822, 0], ["Mn", "3j", 0.388, 0.2157, 0], ["Mn", "3k", 0.0502, 0.7653, 0.5], ["Mn", "3k", 0.5387, 0.1103, 0.5], ["Si", "1e", "2/3", "1/3", 0], ["Si", "3j", 0.0847, 0.618, 0], ["Si", "3k", 0.2438, 0.0394, 0.5]], "relaxed_in": "r²SCAN", "starting_structure": "a calculated one from the Alexandria database"}, "ground_state": {"method": "r²SCAN", "program": "our DFT code", "energy_above_hull_meV_per_atom": 40, "magnetic_order": "ferrimagnetic", "kind_of_order_is_decided_in_this_method": false}, "notes_on_the_results": {"notes": ["Within 1.5 eV of the Fermi level the density of states, per eV and atom and averaged over about 0.1 eV, is highest (1.05) at −0.65 eV. Within 1.5 eV of the Fermi level it is lowest (0.36) at +0.05 eV.", "The remaining notes are on the crystal's structure and ground state.", "The magnetic order is undecided, since the lowest states are too close to rank with confidence.", "A non-collinear magnetic order, of which none was calculated, is likely to be lower."]}, "run_times": {"this_property": ["Our DFT code, r²SCAN single point with density of states (21 atoms, 250 k-points, 1,152-point k-mesh for the density of states, spin-polarised): 2.6 min on 16 vCPUs (AMD EPYC)."]}}